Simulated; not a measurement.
{"material": "amorphous SiO₂/largely crystalline HfO₂ with an oxide layer of 75% W and 25% Y", "family": "dipole layers between amorphous silica and largely crystalline hafnia", "design": {"dopant": "Y", "codopant": "W", "share": 75}, "added_cations_1e14_per_cm2": {"W": 5.44, "Y": 1.81}, "method": "Learned potentials made this structure. NEP89 quenched the two films, and PET-MAD relaxed them, and then, with every mass set to 25 u, melted the middle of the stack at 5000 K, held it at 3200 K for 4.5 ps, cooled it to 1400 K in 9 ps and then to 100 K, and relaxed it. r²SCAN at 500 eV (PAW, Γ point, dipole correction) then relaxed it for up to 12 steps, towards 0.12 eV/Å. Atoms tagged 0 stayed where the potentials put them, and those tagged 2 moved as one body. The undoped stacks' and crystalline oxides' values were calculated beforehand in the DFT code, with the same PAW files. A threshold shift is the vacuum step of a blank, which is the same stack with a layer of HfO₂, less this stack's.", "check_against_measurements": "This method missed its check: for six elements, differences between mean shifts were 0.32 V off, where 0.25 was allowed and predicting no change gives 0.44. That supports a large change's direction, and not its size. The other quantities are unchecked. No measured shift was compared for W. Measured with Y alone, in other stacks: −0.14 V for 0.1 nm of its oxide, and −0.22 V for 0.7 nm (Zheng et al., IEEE Transactions on Electron Devices, 2022).", "limits": "There is no silicon channel, gate metal or fixed charge, and the layer was put at the interface by hand. The potentials have no explicit long-range electrostatics. PET-MAD's energies favour large dipoles more than r²SCAN's do, so it probably exaggerates differences between layers. The slab's free faces can set its gap. The melt's height is fixed by an assumed volume for each oxide, which the added thickness mostly repeats.", "note": "This is one small glass. Its step scatters from glass to glass by 0.6 to 1.2 V, depending on the layer, so only the mean of many is a prediction. A state's shares are as the DFT code divides it among the atoms, and another division would give other shares.", "zero_of_the_shifts": "The blank only adds HfO₂ to HfO₂, which should shift nothing, yet its vacuum step lies 0.26 ± 0.05 V from that of the stack with no layer, for an unknown cause. So the zero of these shifts is unsure by about that much, and those from the blank were mostly more negative than the measured ones. This layer's mean shift is negative from the blank and positive from the stack with no layer, so the calculation doesn't show which way it moves a threshold.", "threshold_shift_of_all_cells_V": {"mean": -0.235, "standard_error": 0.076, "cells": 127, "mean_from_the_stack_with_no_layer": 0.027}, "r2SCAN": {"vacuum_step_hafnia_less_silica_eV": -0.87, "slab_gap_eV": 2.525, "highest_filled_state_shares": {"Si": 0.0, "O": 0.95, "Hf": 0.04, "W": 0.01, "Y": 0.0}, "lowest_empty_state_shares": {"Si": 0.02, "O": 0.38, "Hf": 0.01, "W": 0.59, "Y": 0.0}, "threshold_shift_V": -0.757, "largest_force_left_eV_per_angstrom": 0.114, "dopants": {"W": {"effective_coordination_number": 4.65, "oxygen_bond_angstrom": 1.838, "share_of_its_oxygens_on_Si": 0.28, "share_of_its_oxygens_on_Hf": 0.45}, "Y": {"effective_coordination_number": 5.78, "oxygen_bond_angstrom": 2.284, "share_of_its_oxygens_on_Si": 0.15, "share_of_its_oxygens_on_Hf": 0.46}}, "Si_O_Si_bridges": 43, "oxygens_on_one_Si": 10, "O_O_bonds": 0}, "structure_from_the_learned_potentials": {"cell_angstrom": [10.5, 10.5, 30.0], "elements": "Si Si O O Si O O Si O Si Si Si O O O O Si Si O O O O Si O O O O O Si O Si O O O O O Si O Si O Si O O O O O O O O O Si O Si Si Si Si O Si O O O O O Si Si O O O O O O Si O O O O O O Hf O O O O O Hf O O Hf O Hf O O Hf O O O Hf Hf O Hf Hf O O Hf O O O O Hf Hf O Hf Hf Hf O O O O Hf O O O O O O O Hf O Hf Hf O O Hf O O O O Hf Hf Hf O Hf O O W W O O O O O O O W Y W W O O O O Y O O O O O O O O O O W", "tags": "10011110111001011101001010100101101010011100011111101000111000010011101011221221211222222111112112122221121222212121111222111111212221212121112211111111111111111111111111111", "positions_angstrom": [[9.346, 6.01, 13.975], [10.06, 7.42, 6.129], [2.42, 7.739, 7.268], [3.929, 8.018, 9.476], [1.074, 9.527, 13.453], [0.748, 3.273, 9.451], [6.484, 4.485, 10.412], [6.4, 3.985, 6.676], [6.363, 0.305, 10.755], [2.674, 1.216, 11.83], [7.286, 0.656, 14.22], [7.18, 6.887, 5.823], [9.618, 8.591, 7.181], [4.283, 1.079, 12.131], [2.889, 2.609, 8.192], [0.728, 9.322, 9.556], [0.907, 3.398, 11.064], [7.696, 3.889, 9.479], [6.654, 5.325, 5.733], [0.674, 4.962, 11.399], [2.307, 5.9, 5.472], [6.117, 7.909, 5.092], [5.023, 4.834, 11.003], [0.992, 3.598, 6.666], [4.038, 4.249, 9.87], [8.722, 7.001, 5.263], [10.239, 7.13, 10.324], [6.251, 1.048, 8.239], [8.091, 9.01, 7.546], [4.952, 4.07, 12.476], [3.432, 8.661, 8.118], [2.256, 0.696, 10.368], [1.913, 0.343, 12.944], [0.709, 1.144, 8.113], [9.005, 6.201, 12.388], [4.889, 4.062, 7.245], [9.791, 5.753, 11.03], [2.571, 5.163, 7.946], [4.986, 8.916, 5.717], [2.196, 7.73, 11.235], [1.559, 0.099, 9.042], [0.175, 9.066, 12.156], [0.806, 8.001, 5.225], [0.138, 6.085, 6.89], [6.625, 2.439, 6.094], [6.352, 10.226, 13.259], [7.906, 2.245, 9.705], [0.794, 2.112, 14.66], [10.275, 2.619, 11.971], [8.939, 4.782, 10.037], [3.803, 7.754, 11.042], [2.778, 10.134, 8.11], [0.718, 8.312, 10.829], [1.266, 2.675, 8.001], [3.678, 4.028, 8.312], [6.469, 0.862, 6.615], [4.591, 6.359, 11.358], [5.394, 10.363, 11.969], [0.26, 9.78, 14.808], [7.447, 4.266, 7.875], [7.717, 10.283, 6.558], [4.834, 8.659, 7.324], [3.55, 8.438, 5.031], [7.229, 0.722, 9.466], [1.484, 5.181, 6.72], [7.299, 7.582, 7.308], [2.284, 2.803, 11.728], [8.024, 9.828, 9.01], [7.989, 6.179, 14.868], [5.354, 0.035, 5.69], [4.576, 8.975, 11.784], [2.321, 7.546, 5.653], [4.909, 8.006, 20.838], [7.528, 0.645, 21.435], [3.536, 4.356, 24.918], [5.982, 7.851, 24.966], [2.939, 8.702, 16.181], [6.302, 6.099, 23.154], [7.418, 0.851, 23.434], [1.751, 2.554, 19.658], [3.581, 6.096, 22.958], [0.674, 7.936, 17.161], [2.369, 7.901, 21.239], [8.835, 9.598, 22.957], [7.419, 4.35, 23.44], [8.789, 7.851, 24.915], [3.535, 0.852, 24.909], [2.17, 7.848, 23.436], [5.977, 0.846, 24.959], [2.276, 2.334, 16.466], [2.355, 6.157, 19.222], [3.31, 2.703, 14.544], [8.85, 9.539, 20.743], [4.651, 0.146, 19.262], [8.783, 0.853, 24.91], [3.006, 3.783, 17.66], [1.029, 0.623, 19.442], [10.083, 6.099, 24.543], [2.397, 9.457, 19.191], [2.17, 4.35, 23.44], [4.835, 9.597, 24.537], [6.3, 2.601, 23.152], [1.055, 9.6, 23.156], [3.728, 9.908, 17.517], [5.137, 8.541, 17.947], [5.981, 4.346, 24.969], [7.771, 4.423, 21.303], [8.829, 2.604, 22.958], [4.832, 6.097, 24.545], [2.167, 0.851, 23.438], [3.58, 2.607, 22.959], [0.943, 7.744, 19.327], [7.422, 7.848, 23.439], [3.481, 2.48, 20.839], [1.051, 6.098, 23.149], [10.407, 4.41, 21.054], [5.156, 5.826, 19.541], [6.188, 6.112, 17.046], [9.021, 6.057, 20.693], [8.787, 4.356, 24.915], [3.583, 9.596, 22.953], [1.05, 2.599, 23.148], [2.338, 0.706, 21.222], [7.624, 7.829, 21.173], [10.14, 7.852, 20.909], [7.878, 6.473, 18.924], [9.09, 2.907, 20.88], [7.12, 9.831, 19.456], [10.082, 9.598, 24.545], [3.628, 6.249, 20.775], [0.732, 7.847, 24.965], [0.726, 0.851, 24.967], [4.832, 2.599, 24.544], [2.928, 4.366, 21.239], [0.73, 4.347, 24.966], [4.992, 0.878, 21.482], [3.539, 7.85, 24.908], [3.713, 9.608, 20.872], [10.081, 2.6, 24.542], [6.217, 7.64, 19.307], [9.579, 3.548, 18.981], [1.114, 4.371, 18.858], [6.306, 9.598, 23.146], [8.829, 6.101, 22.957], [1.613, 7.561, 15.564], [8.934, 3.045, 17.279], [8.555, 1.322, 13.375], [7.467, 2.174, 19.588], [10.175, 9.532, 19.057], [10.4, 6.054, 19.109], [7.795, 0.003, 15.538], [5.245, 4.324, 15.411], [5.033, 2.658, 19.623], [7.916, 6.379, 16.791], [5.144, 4.249, 17.932], [4.929, 3.231, 14.129], [9.852, 2.62, 13.838], [9.913, 4.456, 13.908], [10.475, 6.911, 14.651], [3.95, 1.183, 16.691], [2.37, 6.045, 15.749], [9.628, 9.856, 16.64], [6.232, 1.991, 14.343], [0.562, 3.416, 17.097], [9.222, 1.322, 17.624], [7.189, 3.363, 17.396], [9.97, 0.972, 20.705], [1.478, 0.737, 17.463], [8.855, 2.785, 15.404], [2.066, 8.283, 13.835], [8.324, 8.09, 16.891], [9.154, 5.087, 16.926], [6.244, 0.966, 20.046]]}, "structure_after_r2SCAN": {"cell_angstrom": [10.5, 10.5, 30.0], "elements": "Si Si O O Si O O Si O Si Si Si O O O O Si Si O O O O Si O O O O O Si O Si O O O O O Si O Si O Si O O O O O O O O O Si O Si Si Si Si O Si O O O O O Si Si O O O O O O Si O O O O O O Hf O O O O O Hf O O Hf O Hf O O Hf O O O Hf Hf O Hf Hf O O Hf O O O O Hf Hf O Hf Hf Hf O O O O Hf O O O O O O O Hf O Hf Hf O O Hf O O O O Hf Hf Hf O Hf O O W W O O O O O O O W Y W W O O O O Y O O O O O O O O O O W", "tags": "10011110111001011101001010100101101010011100011111101000111000010011101011221221211222222111112112122221121222212121111222111111212221212121112211111111111111111111111111111", "positions_angstrom": [[9.079, 5.96, 13.87], [10.06, 7.42, 6.129], [2.42, 7.739, 7.268], [3.926, 7.974, 9.449], [0.921, 9.457, 13.358], [0.721, 3.285, 9.427], [6.451, 4.47, 10.415], [6.4, 3.985, 6.676], [6.237, 0.255, 10.714], [2.548, 1.173, 11.833], [7.086, 0.613, 14.14], [7.18, 6.887, 5.823], [9.618, 8.591, 7.181], [4.168, 1.071, 12.107], [2.889, 2.609, 8.192], [0.693, 9.258, 9.435], [0.793, 3.376, 11.049], [7.65, 3.856, 9.478], [6.654, 5.325, 5.733], [0.577, 4.941, 11.408], [2.307, 5.9, 5.472], [6.117, 7.909, 5.092], [4.986, 4.816, 11.004], [0.992, 3.598, 6.666], [4.013, 4.23, 9.867], [8.722, 7.001, 5.263], [10.159, 7.083, 10.232], [6.251, 1.048, 8.239], [8.091, 9.01, 7.546], [4.86, 4.015, 12.438], [3.432, 8.661, 8.118], [2.158, 0.631, 10.374], [1.823, 0.267, 12.944], [0.709, 1.144, 8.113], [8.838, 6.2, 12.274], [4.889, 4.062, 7.245], [9.71, 5.732, 10.982], [2.571, 5.163, 7.946], [4.986, 8.916, 5.717], [2.104, 7.655, 11.126], [1.524, 0.064, 9.014], [0.076, 9.074, 12.002], [0.806, 8.001, 5.225], [0.138, 6.085, 6.89], [6.625, 2.439, 6.094], [6.185, 10.138, 13.209], [7.846, 2.218, 9.737], [0.515, 2.03, 14.559], [10.118, 2.582, 11.875], [8.908, 4.729, 9.994], [3.714, 7.703, 11.005], [2.778, 10.134, 8.11], [0.642, 8.267, 10.719], [1.266, 2.675, 8.001], [3.678, 4.028, 8.312], [6.469, 0.862, 6.615], [4.536, 6.335, 11.35], [5.25, 10.328, 11.922], [0.07, 9.688, 14.688], [7.447, 4.266, 7.875], [7.717, 10.283, 6.558], [4.834, 8.659, 7.324], [3.55, 8.438, 5.031], [7.182, 0.692, 9.488], [1.484, 5.181, 6.72], [7.299, 7.582, 7.308], [2.149, 2.755, 11.724], [7.998, 9.814, 9.016], [7.69, 6.105, 14.707], [5.354, 0.035, 5.69], [4.398, 8.966, 11.753], [2.321, 7.546, 5.653], [4.513, 7.946, 20.676], [7.146, 0.609, 21.283], [3.124, 4.297, 24.765], [5.569, 7.792, 24.812], [2.654, 8.649, 16.013], [5.888, 6.04, 23.0], [7.005, 0.792, 23.28], [1.371, 2.487, 19.5], [3.168, 6.036, 22.804], [0.401, 7.874, 17.047], [1.975, 7.839, 21.08], [8.422, 9.539, 22.803], [7.006, 4.291, 23.286], [8.376, 7.792, 24.761], [3.122, 0.792, 24.755], [1.757, 7.789, 23.282], [5.564, 0.787, 24.805], [1.95, 2.259, 16.337], [1.999, 6.1, 19.064], [3.053, 2.614, 14.409], [8.459, 9.484, 20.594], [4.26, 0.096, 19.136], [8.37, 0.794, 24.757], [2.683, 3.7, 17.528], [0.646, 0.564, 19.299], [9.67, 6.039, 24.389], [2.026, 9.394, 19.042], [1.757, 4.291, 23.286], [4.422, 9.538, 24.384], [5.887, 2.542, 22.998], [0.642, 9.54, 23.002], [3.371, 9.841, 17.387], [4.786, 8.484, 17.811], [5.568, 4.287, 24.816], [7.373, 4.363, 21.142], [8.416, 2.545, 22.804], [4.419, 6.038, 24.392], [1.754, 0.792, 23.285], [3.167, 2.548, 22.806], [0.576, 7.682, 19.215], [7.009, 7.789, 23.286], [3.089, 2.416, 20.686], [0.638, 6.039, 22.995], [10.012, 4.34, 20.938], [4.792, 5.757, 19.409], [5.866, 6.066, 16.906], [8.638, 5.995, 20.553], [8.374, 4.297, 24.762], [3.17, 9.537, 22.8], [0.637, 2.54, 22.995], [1.947, 0.641, 21.066], [7.22, 7.78, 21.023], [9.737, 7.805, 20.775], [7.526, 6.427, 18.785], [8.692, 2.844, 20.74], [6.739, 9.786, 19.304], [9.669, 9.539, 24.391], [3.25, 6.185, 20.622], [0.319, 7.788, 24.812], [0.313, 0.792, 24.814], [4.419, 2.54, 24.391], [2.545, 4.302, 21.059], [0.317, 4.288, 24.812], [4.623, 0.826, 21.353], [3.126, 7.79, 24.754], [3.326, 9.541, 20.731], [9.668, 2.54, 24.389], [5.849, 7.569, 19.168], [9.208, 3.517, 18.853], [0.758, 4.317, 18.72], [5.893, 9.538, 22.992], [8.416, 6.042, 22.804], [1.337, 7.484, 15.454], [8.616, 2.988, 17.15], [8.297, 1.297, 13.226], [7.09, 2.105, 19.425], [9.807, 9.465, 18.92], [10.046, 5.992, 19.002], [7.637, -0.036, 15.436], [4.949, 4.235, 15.338], [4.653, 2.59, 19.483], [7.595, 6.326, 16.635], [4.819, 4.197, 17.817], [4.691, 3.131, 14.056], [9.595, 2.577, 13.721], [9.653, 4.408, 13.798], [10.185, 6.862, 14.57], [3.609, 1.111, 16.547], [2.096, 5.971, 15.658], [9.411, 9.788, 16.529], [5.984, 1.889, 14.325], [0.22, 3.351, 16.965], [8.929, 1.272, 17.507], [6.863, 3.297, 17.228], [9.585, 0.912, 20.554], [1.117, 0.666, 17.314], [8.56, 2.743, 15.264], [1.825, 8.143, 13.706], [8.051, 8.02, 16.734], [8.834, 5.04, 16.799], [5.856, 0.911, 19.901]]}, "run_times": ["melt and quench of 2 cells with the learned potential PET-MAD, 64 runs (173 atoms): 2,105 to 6,368 s each on 4 vCPUs (AMD EPYC, Intel Xeon).", "r²SCAN relaxation, 128 runs (173 atoms): 142 to 796 s each on 16 vCPUs (AMD EPYC, Intel Xeon).", "HSE06 single point, 4 runs (173 atoms): 520 to 941 s each on 16 vCPUs (AMD EPYC, Intel Xeon)."]}